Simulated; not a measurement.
{"material": "amorphous Si₆₆Zr₂₃Zn₁₁ oxide", "nominal_atomic_percent": {"O": 65.4, "Si": 22.84, "Zn": 3.81, "Zr": 7.96}, "how_its_cells_were_made": "The learned potential PET-MAD-S 1.6 cooled 6 melts of about 101 atoms (starting temperature 3800 to 4400 K) at 83 to 98 K/ps, with its pressure corrected to DFT's, to 45% of their starting temperature, and then to 300 K in a few ps. VASP, in r²SCAN+rVV10 without spin, then relaxed each glass's atoms and volume at 0 K. Springs kept the hot anions from pairing. So fast a quench leaves more disorder than a real glass has, and the composition may really crystallise or unmix.", "cell": "Number 5 of 6. One cell's values scatter about the glass's.", "atoms_in_the_cell": {"O": 66, "Si": 23, "Zn": 4, "Zr": 8}, "structure": {"method": "A learned potential's quench, last relaxed in r²SCAN+rVV10 by our DFT code.", "cubic_cell_side_angstrom": 11.165, "positions_angstrom": {"O": [[6.44, 8.13, 1.86], [4.84, 1.01, 1.79], [2.66, 4.94, 2.89], [9.08, 6.56, 5.95], [0.44, 0.99, 10.13], [7.64, 9.59, 0.13], [3.21, 0.73, 10.78], [10.94, 3.09, 5.18], [10.38, 9.66, 10.07], [7.81, 4.65, 1.44], [9.62, 0.19, 0.71], [1.61, 3.96, 0.1], [2.26, 8.94, 3.59], [2.55, 9.1, 0.93], [0.26, 8.31, 1.85], [10.11, 3.58, 10.87], [4.86, 2.99, 5.07], [0.11, 7.89, 8.55], [3.68, 9.73, 5.87], [0.13, 0.49, 4.78], [3.39, 4.39, 9.46], [4.37, 5.5, 4.76], [9.09, 9.51, 2.42], [4.08, 3.11, 0.44], [7.32, 4.56, 4.2], [4.26, 7.14, 2.77], [5.71, 1.21, 10.47], [7.96, 5.29, 9.17], [2.33, 3.82, 5.4], [4.81, 9.52, 3.54], [4.22, 4.51, 7.1], [9.99, 7.53, 3.81], [8.76, 7.83, 8.95], [3.62, 5.74, 0.5], [6.52, 1.47, 6.99], [1.18, 2.83, 8.28], [11.02, 4.48, 2.05], [1.52, 5.93, 7.46], [6.96, 7.12, 10.5], [7.32, 0.2, 1.98], [2.47, 8.33, 7.63], [10.81, 5.9, 11.04], [7.1, 10.62, 8.45], [9.29, 0.8, 9.39], [0.32, 7.88, 6.01], [6.79, 2.6, 2.79], [10.25, 4.24, 7.85], [4.99, 8.75, 10.98], [4.14, 10.21, 8.52], [5.91, 3.71, 8.94], [6.64, 6.9, 7.56], [1.3, 2.17, 3.07], [9.72, 9.88, 7.49], [6.1, 0.75, 4.25], [8.31, 2.68, 8.46], [10.48, 1.29, 7.09], [6.4, 7.47, 4.41], [8.72, 1.48, 5.38], [2.78, 0.23, 4.13], [7.18, 4.27, 6.69], [9.03, 7.18, 1.34], [0.97, 10.8, 2.34], [0.2, 5.53, 4.96], [5.37, 4.8, 2.43], [3.97, 2.06, 8.29], [1.89, 10.93, 7.55]], "Si": [[5.54, 8.1, 3.21], [9.99, 8.84, 8.73], [1.51, 9.28, 2.16], [8.42, 10.45, 1.3], [1.31, 0.67, 3.55], [4.36, 3.64, 8.45], [6.19, 1.06, 2.69], [4.45, 1.55, 0.29], [7.37, 3.96, 8.27], [1.13, 7.46, 7.4], [3.05, 9.8, 7.37], [10.49, 6.86, 5.18], [9.89, 8.11, 2.33], [6.5, 8.45, 0.27], [10.33, 1.66, 5.5], [10.32, 0.08, 10.42], [0.13, 4.47, 0.46], [6.86, 4.24, 2.66], [4.12, 5.54, 3.13], [7.46, 6.89, 8.91], [3.18, 4.36, 11.06], [3.89, 4.16, 5.57], [3.41, 9.9, 4.29]], "Zn": [[3.61, 7.52, 0.76], [0.2, 10.66, 6.84], [3.62, 10.06, 10.75], [2.15, 1.3, 9.05]], "Zr": [[6.73, 2.44, 5.18], [1.01, 4.07, 3.62], [8.85, 5.68, 0.12], [7.19, 6.13, 5.69], [5.48, 0.58, 8.6], [10.43, 2.65, 9.07], [0.76, 4.22, 6.87], [8.37, 0.63, 7.57]]}}, "density": {"method": "The volume that VASP's r²SCAN+rVV10 gave after the learned potential's quench.", "known_error": "It was 4% from the measured density (root mean square) in 45 oxide glasses and dense films.", "g_per_cm3": 3.21}, "thermal_conductivity": {"method": "Calculated by the harmonic theory of Allen and Feldman, in r²SCAN+rVV10 without spin, by our plane-wave PAW DFT code. That relaxed the cell's atoms again at its volume, to 0.003 eV/Å, and found its force constants by perturbation theory, at 500 eV and Γ. They were interpolated to 4×4×4 wavevectors, with the long-ranged forces of the Born charges. A mode's diffusivity sums its couplings to the others by the heat flux, and we gave that sum's delta function a Gaussian's standard deviation of 1.4 meV, which is four spacings of the lower half of the modes. The modes have Bose–Einstein statistics, and the structure is frozen at every temperature. Anharmonicity, the long free paths of sound waves, any electrons' heat and a film's interfaces are left out.", "known_error": "It usually reads low, and it failed its check on films. For about 55 bulk oxide glasses at room temperature, it gave a median 0.8 of the measured value, and 0.65 to 1.1 for eight in ten. About a quarter of those were measured as diffusivities, which we multiplied by our own heat capacities. For 19 oxide and nitride films the median was 0.8 too, but that range was 0.5 to 1.6, and it predicted the changes between one laboratory's films no better than assuming none. In–Zn and In–Ga–Zn oxides read 0.45 to 0.75, and no oxide of Hf or Zr could be checked. Other temperatures are nearly unchecked, and the cold values can be much lower still, as Si₃N₄'s was at 100 K.", "at_300_k_w_per_m_k": 0.719, "along_x_y_and_z_at_300_k_w_per_m_k": [0.702, 0.773, 0.682], "by_temperature_w_per_m_k": {"100 K": 0.375, "150 K": 0.509, "200 K": 0.601, "250 K": 0.668, "300 K": 0.719, "400 K": 0.79, "500 K": 0.835, "600 K": 0.865}}, "dielectric_response": {"method": "Perturbation theory in r²SCAN+rVV10 by our DFT code, on a shifted 2×2×2 mesh, with the ions' part from the harmonic modes at Γ. One soft mode can dominate that part in a cell.", "known_error": "These weren't themselves checked against measurements. In 356 oxide cells both constants were a median 2% above those of a method in VASP, whose static constant erred by about 25% against measured oxides. That one was 1.6 to 1.8 times too high for five of nine films with much La or Zr, and only 0.4 to 0.6 of the four highest measured constants, those of Nb₂O₅, SrTa₂O₆, LaLuO₃ and a bismuth borate.", "electronic_dielectric_constant": 2.76, "static_dielectric_constant": 6.93, "mean_born_charges_e": {"O": -1.84, "Si": 3.37, "Zn": 2.1, "Zr": 4.44}}, "run_times": ["r²SCAN+rVV10 relaxation, perturbation theory with a field and Allen–Feldman sums in our DFT code (101 atoms): 491 s on 16 vCPUs (AMD EPYC)."]}